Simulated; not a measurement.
{"formula": "Sc4Ga3Si", "space_group": "Pmm2", "property": "orbital make-up of the electronic states", "method": {"name": "r²SCAN, with Löwdin's projections of the states", "program": "our DFT code", "known_error": "In our tests on 61 crystals, our DFT code and VASP agreed within 0.05 eV on a centre and 1 point on a share nine times in ten, but another choice of orbitals often changes a share by 10 to 60% of itself, and typically moves a centre by 0.1 eV, or by 0.3 for an early metal's d and 0.7 for a metal's p."}, "notes": ["Our DFT code projects the states on free atoms' orbitals, made orthogonal by Löwdin's method, and our own script averages over energy, so counts and shares are approximate."], "caution": "The crystal's structure or ground state is in some doubt; see the notes after the results.", "values": {"filled_shells": null, "shares_at_the_fermi_level_percent": null}, "structure": {"cell": {"a": 3.806, "b": 4.046, "c": 10.106}, "sites": [["Sc", "1a", 0, 0, 0], ["Sc", "1b", 0, 0.5, 0.5001], ["Sc", "1c", 0.5, 0, 0.2733], ["Sc", "1d", 0.5, 0.5, 0.7797], ["Ga", "1a", 0, 0, 0.72], ["Ga", "1b", 0, 0.5, 0.2177], ["Ga", "1c", 0.5, 0, 0.5565], ["Si", "1d", 0.5, 0.5, 0.0587]], "relaxed_in": "r²SCAN", "starting_structure": "a calculated one from the Alexandria database"}, "ground_state": {"method": "r²SCAN", "program": "our DFT code", "energy_above_hull_meV_per_atom": 4, "magnetic_order": "ferromagnetic", "kind_of_order_is_decided_in_this_method": false}, "notes_on_the_results": {"notes": ["A run for this analysis departs from the ground state's: a moment differs by 0.20 μB. So one of the two isn't converged, or they are in different states. For that reason its figures, which follow, don't count as the crystal's values. Filled states per atom, of the shells that this analysis covers, with their centre, and in brackets their mean energies around the 10% and the 90% mark: Sc 3d, 1.8 electrons at −1.49 eV (−5.22 to −0.17); Ga 4s, 1.2 electrons at −6.47 eV (−9.15 to −2.86); Ga 4p, 2.6 electrons at −2.33 eV (−6.52 to −0.62); Si 3p, 3.2 electrons at −2.80 eV (−6.05 to −1.22). Energies are from the Fermi level, and states are counted down to −17 eV. A shell may have gaps between its marks, and a little weight in a distant band can pull either one far out. The d shell of Sc is wide enough to take in part of its neighbours' states, so its count can be too high.", "A run for this analysis departs from the ground state's: a moment differs by 0.20 μB. So one of the two isn't converged, or they are in different states. For that reason its figures, which follow, don't count as the crystal's values. States at the Fermi level, per eV and per atom of each element: Sc 3d 1.063, Ga 4s 0.012, Ga 4p 0.312 and Si 3p 0.165. So the states there are 75% Sc 3d, 1% Ga 4s, 16% Ga 4p, 3% Si 3p and 5% in other orbitals. The d shell of Sc is wide enough to take in part of its neighbours' states, so its share can be too high. All the states, of both spins, per eV and atom: 0.712 at the Fermi level. Below it they average 0.710 over 0.3 eV and 0.676 over 1.5 eV, and above it 0.656 and 0.590. Within 1.5 eV of the Fermi level, and averaged over about 0.1 eV, that density is highest (0.80) at the lower end of that range. It is lowest (0.46) at the upper end of that range.", "The remaining notes are on the crystal's structure and ground state.", "The magnetic order is undecided, since the lowest states are too close to rank with confidence. DFT often gives a metal weak moments that the real one lacks, so this one's may not be real."]}, "run_times": {"this_property": ["Our DFT code, r²SCAN single point with density of states, 3 runs (8 atoms, 1,904-point k-mesh for the density of states, spin-polarised): from 93 s (324 k-points) to 3.5 min (1,092 k-points) on 16 vCPUs (AMD EPYC), summing to 7.1 min."]}}